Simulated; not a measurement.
{"formula": "Cr2NiRu", "space_group": "P4/mmm", "property": "optical response and colour of a metal", "method": {"name": "r²SCAN", "program": "dft", "known_error": "In our tests on 21 metals, its reflectance near 633 nm missed the measured one by 4 percentage points in the median, but by 19 to 28 in copper, TiN and AuAl₂, and in an earlier test by 38 in VN."}, "notes": ["The spectrum is that of independent particles, without local fields or spin–orbit coupling. The free electrons' damping isn't calculated, but taken as 0.1 eV. The transitions between bands are smeared by 0.1 eV, and their lifetimes, which would smooth peaks and dips, are left out.", "A reflectance is a flat surface's at normal incidence, and the colour is that of its mirror reflection in daylight. They and ε are means over polarisations. The film is free-standing and has that mean ε, and the sunlight is AM1.5G. The sphere is far smaller than the wavelength, and a value for a range is a mean over photon energy. The dip is the lowest clear local minimum from 390 to 750 nm, and its place is only rough.", "These are the figures of the magnetic order that is given, and can change much with that order. The plasma energy and colour can be far off if the moments are false.", "The lowest plasmon is taken as the first energy at which ε₁ rises through zero with an ε₂ under 2, or under 5 if that zero is sharp. The strongest peak of energy loss can lie far higher. Over 8 eV ε₁ often grazes zero, so the plasmon can be many eV wide, and another zero could have counted. Its energy hasn't been tested against measurement.", "The remaining notes are on the crystal's structure and ground state.", "r²SCAN puts the magnetic metals Cr, Fe and Co too low in energy beside many of their compounds, so one that has been made can seem unstable, most of all where that element is among its competing phases.", "r²SCAN can give a metal moments that are too large, or that the real one lacks, and can choose the wrong order."], "values": {"unscreened_plasma_energy_of_free_electrons_eV": 5.78, "least_unscreened_plasma_energy_over_polarisations_eV": 5.54, "polarisation_of_plasmon_and_onset": "along c", "lowest_plasmon_eV": 11.69, "interband_onset_eV": null, "reflectance_percent": {"450 nm": 63, "550 nm": 65, "633 nm": 61, "650 nm": 60}, "permittivity_at_633_nm": {"ε1": 3.9, "ε2": 35}, "dip_in_reflectance": {"wavelength_nm": 680, "reflectance_percent": 59}, "interband_ε2": {"0.5 eV": 82, "0.75 eV": 39, "1 eV": 42, "1.25 eV": 43, "1.5 eV": 38, "2 eV": 35, "3 eV": 27, "5 eV": 7.6}, "colour_CIELAB": {"L*": 84, "a*": -2, "b*": 1, "C*": 2}, "sunlight_absorbed_by_an_opaque_piece_percent": 33, "daylight_through_a_10_nm_film_percent": 11, "width_of_hyperbolic_range_eV": 0.0, "absorption_of_a_small_sphere_in_water_um2_per_um3": {"400 to 700 nm": 8.4, "700 to 1350 nm": 3.6}, "mean_interband_ε2_from_800_to_2500_nm": 46}, "structure": {"cell": {"a": 3.687, "c": 3.642}, "sites": [["Cr", "2e", 0, 0.5, 0.5], ["Ni", "1a", 0, 0, 0], ["Ru", "1c", 0.5, 0.5, 0]], "relaxed_in": "r²SCAN", "starting_structure": "a calculated one from the Alexandria database"}, "ground_state": {"method": "r²SCAN", "program": "dft", "energy_above_hull_meV_per_atom": 90, "magnetic_order": "antiferromagnetic"}, "notes_on_the_results": {"notes": ["The free electrons' plasma energy is 5.78 eV (5.5 across c and 6.2 along c). The plasmon is given for light polarised along c, where the crystal conducts best. That polarisation's ε₁ first rises through zero at 1.71 eV, but with an ε₂ of 25 that is too damped to count as a plasmon. The lowest zero that is sharp, or has little loss, is the plasmon at 11.69 eV.", "For light polarised along c, the ε₂ of the transitions between bands is already over 1 at 0.3 eV, the lowest energy that is looked at, so no onset is given. A clear window, in which it stays under 1 just above the plasmon, is looked for only where the plasmon lies under 5 eV.", "At 633 nm, depending on the polarisation, it reflects 62% across c and 58% along c, a contrast of 4 points.", "The absorption of a small sphere of it in water has no strong, clear peak between 0.5 and 5 eV, but rises to 56 μm² per μm³ by 5 eV. The sphere's plasmon needs ε₁ near −3.5 and a small ε₂.", "From 0.97 eV to 1.40 eV, ε₁ is negative for one polarisation and positive for another, and that is the widest of several such stretches. But to count as hyperbolic it has to be larger in size than ε₂ in both, and no such range is 0.05 eV wide. Within that stretch it comes nearest at 1.08 eV, where ε is 4.7 + 46i across c and −17 + 55i along c."]}, "run_times": {"this_property": ["r²SCAN single point with independent-particle optics (4 atoms, 4,056 k-points, 2,028-point k-mesh for the optics, 70 bands, k·p interpolation between the k-points, spin-polarised): 47 s on 16 vCPUs (AMD EPYC)."]}}